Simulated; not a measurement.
{"formula": "Hg(NO3)(OH)", "space_group": "P2_1/c", "property": "point defect", "of": {"defect": "Eu on Hg's site"}, "method": {"name": "r²SCAN+rVV10 supercell at one k-point, searched from several starting structures in PBEsol, relaxed in VASP, given its energies by single points in our DFT code, corrected for its size, and set against HSE06's band edges", "program": "VASP 6.6.1 for the supercells' structures, with our DFT code for their energies, our DFT code for the band edges and the permittivity, and pydefect 0.10.1 for the correction", "known_error": "Levels of a 4f shell weren't checked against measurement, but in r²SCAN Eu's lay 1.1 and 2.9 eV nearer the valence band, in two crystals, than an empirical model of spectra puts them; formation energies were 0.5 eV off for Schottky and Frenkel pairs, nearly all in halides, and a like calculation of neutral oxygen vacancies was 0.8 eV off. All those tests but the oxygen vacancies' had VASP's energies for the supercells, and not our DFT code's. The cells weren't relaxed again in our DFT code, which would usually change the energies only slightly."}, "notes": ["Charges from +3 to −1 were calculated, in a supercell of 84 atoms whose images lie 9.7 Å apart. There, at one mean-value k-point, away from Γ, VASP relaxed 17 defect structures with PBEsol, and then, with r²SCAN+rVV10, the best at each charge that the defect held. A relaxation stops, often at its first step in the second functional, once it is predicted to gain under 4 meV more in the first or 8 meV in the second, and that gain is counted. One that runs out of steps may have up to 50 meV left. The size correction (after Kumagai and Oba) uses a static permittivity of 6.5 to 9.4 by axis.", "Where Eu has a partly filled d or f shell, its levels are less sure, since r²SCAN misplaces such a shell. Spin–orbit coupling is left out, though it is strong in the f shell of Eu.", "The remaining notes are on the crystal's structure and ground state.", "The gap in r²SCAN+rVV10 is typically 20 to 30% too narrow, by our tests."], "caution": "Some of these results are doubtful; see the notes after them.", "values": {"host_band_gap_eV": 3.78, "stable_charges": [1, 0, -1], "transition_levels": [{"charges": "+1/0", "above_valence_band_eV": 3.13, "below_conduction_band_eV": 0.66}, {"charges": "0/-1", "above_valence_band_eV": 3.3, "below_conduction_band_eV": 0.48}], "formation_energy_with_fermi_level_at_valence_band_top_eV": {"+1": -1.39, "0": 1.73, "-1": 5.04}, "formation_energy_with_fermi_level_in_mid_gap_eV": 0.5, "growth_for_these_energies": {"chemical_potentials_from_elements_at_0_K_eV": {"Eu": -8.62, "Hg": -0.74}, "in_equilibrium_with": ["N₂ gas at 1000 K and 1 bar", "solid H₂O from the Materials Project", "solid HgO from the Materials Project", "solid Eu(NO₃)₃·6H₂O"]}, "unpaired_electrons": {"+1": 6, "0": 7, "-1": 8}}, "structure": {"cell": {"a": 6.517, "b": 7.163, "c": 7.621, "beta": 114.42}, "sites": [["Hg", "4e", 0.004, 0.1311, 0.2725], ["N", "4e", 0.4135, 0.159, 0.0811], ["H", "4e", 0.2754, 0.6358, 0.9502], ["O", "4e", 0.1095, 0.6305, 0.9024], ["O", "4e", 0.213, 0.1049, 0.0384], ["O", "4e", 0.4266, 0.5722, 0.2977], ["O", "4e", 0.4434, 0.2005, 0.4961]], "relaxed_in": "r²SCAN+rVV10", "starting_structure": "a calculated one from the Materials Project"}, "ground_state": {"method": "r²SCAN+rVV10", "program": "our DFT code", "energy_above_hull_meV_per_atom": 0, "magnetic_order": "none"}, "notes_on_the_results": {"notes": ["Aligned by the mean electrostatic potential, HSE06's valence-band top lies 0.87 eV below r²SCAN+rVV10's, and its conduction-band bottom 0.54 eV above r²SCAN+rVV10's, whose gap is 2.37 eV with the supercell's settings. These values leave out spin–orbit coupling, which narrows the ground state's gap by 0.03 eV. Unless it is said below, a deep level stays put while those edges move, so its depth changes by that edge's shift.", "The formation energies and levels are from single points in our DFT code with r²SCAN+rVV10, at the same k-point, on the structures that VASP relaxed: the perfect cell's and the defect's at charges of +1, 0 and −1. The elements' energies are our DFT code's too, as the chemical potentials are. The structures, the spins, the orbitals that decide which states count and the relaxation that follows a capture are VASP's. So are r²SCAN's own gap and band edges above.", "At a charge of 0 the electron has a wide orbital made of the band's own states, so that electron's energy is counted from the conduction-band bottom, and moves with it from r²SCAN to HSE06.", "At a charge of +1, with six unpaired electrons and 97% of the atoms' spin on one Eu, it has 8 O at 2.29 to 2.58 Å, where Hg had 5 O at 2.10 to 2.70 Å and 1 H at 2.54 Å (of which 1 H is now 2.81 Å away). At a charge of 0, with seven unpaired electrons and 92% of the atoms' spin on one Eu, it has 8 O at 2.37 to 2.61 Å and 1 H at 2.88 Å, where Hg had 6 O at 2.10 to 2.70 Å and 1 H at 2.54 Å. At a charge of −1, with eight unpaired electrons and 86% of the atoms' spin on one Eu, it has 8 O at 2.37 to 2.60 Å and 1 H at 2.87 Å, where Hg had 6 O at 2.10 to 2.70 Å and 1 H at 2.54 Å.", "By these energies the crystal can't form from H₂, N₂ and O₂ at 1000 K and 1 bar (−0.71 eV for H, −1.03 eV for N and −1.10 eV for O), so the growth that needs the least of those gases is taken, whether or not it is the best.", "The following capture's numbers are only for information, and aren't settled, since a carrier has a wide orbital, which so small a cell confines. At a charge of 0 the defect can capture a hole from the valence-band top, which frees 3.13 eV. The atoms then move, by 2.4 amu^½ Å in mass-weighted distance, and give 0.50 eV to phonons, so the emission peaks at 2.62 eV. Of that relaxation, 0.31 eV is the correction for the cell's size, mostly for the ions' polarisation beyond it. The motion and its forces are only those within the cell. By the forces that set off that motion, the phonons' mean energy is 65 meV, and so the Huang–Rhys factor is 7.8. That makes the band 0.42 eV wide at half its height in the cold, and 0.46 eV at 300 K. The two states' parabolas cross 3.4 eV up, which is the classical barrier to capture without light. Any error in HSE06's gap passes into these energies.", "With the Fermi level less than 1.39 eV above the valence-band top its energy is below zero, so it would form until it had pushed the Fermi level back.", "The charge 0 is stable by only 0.09 eV, which is within this method's error, so it may not be stable at all. Each charge's spin was set by Hund's rule. Only the nearest neighbours are listed, so longer bonds may be left out. HSE06 often makes so wide a gap too narrow, by a few tenths of an eV or, in the widest, by over 2 eV, so levels may lie further from one edge or both than is given, and one just inside the true gap may be missed. The edges' error also passes into the formation energies of charged states, and of those with a shallow or localised carrier."]}, "run_times": {"this_property": ["Our DFT code, r²SCAN single point (28 atoms, 36 k-points): 7 s on 4 vCPUs (AMD EPYC 9R45).", "Our DFT code, r²SCAN single point (28 atoms, 120 k-points): 10 s on 16 vCPUs (AMD EPYC).", "Our DFT code, r²SCAN single point with band energies, 2 runs (28 atoms, 36 k-points): 8 s (bands at 16 k-points) and 14 s (bands at 92 k-points) on 16 vCPUs (AMD EPYC).", "Our DFT code, HSE06 single point with band energies (28 atoms, 36 k-points, bands at 1 k-point): 3.2 min on 16 vCPUs (Intel Xeon).", "Our DFT code, r²SCAN single point with band energies (28 atoms, 60 k-points, bands at 4 k-points): 12 s on 16 vCPUs (Intel Xeon).", "Our DFT code, r²SCAN DFPT Γ-point phonons, permittivity and Born charges with their ground state (28 atoms, 48 k-points, further k-points of its own for the field's response): 1.9 min on 16 vCPUs (Intel Xeon).", "pydefect, finite-size charge corrections, 20 runs: 2 to 4 s each on 4 vCPUs, summing to 51 s.", "Our DFT code, r²SCAN+rVV10 single point, 4 runs (84 atoms, 1 k-point): from 20 s to 2.1 min (spin-polarised, charged cell) on 4 vCPUs (Intel Xeon), summing to 6.2 min.", "Our DFT code, r²SCAN+rVV10 single point with band energies (28 atoms, 60 k-points, bands at 4 k-points): 44 s on 4 vCPUs (Intel Xeon).", "Its runs, timed or not, include those on the perfect crystal, and any on an element, but not those behind its hull of competing phases."]}}